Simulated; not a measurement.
{"title": "Diffusion of Ca through NbB₂, by Nb vacancies", "series": ["Ca in conducting borides, oxides and phosphides, on a metal's site", "Guests in NbB₂, on the Nb site"], "method": "Plane-wave PAW DFT in our DFT code, in a neutral periodic cell of the ideal crystal, of fixed size, at 0 K, with no zero-point energy or spin–orbit coupling. The learned potential PET-OMat-S 1.0 proposed starting structures, and gives none of the values. r²SCAN relaxed them with quicker settings: a 2×2×2 k-mesh, a smearing of 0.2 eV, coarser grids, larger cores for a host's late metals, and plane waves that fade out around 390 eV. r²SCAN's energies are single points at those structures, on a 6×6×5 mesh (interpolated from a coarser one) with that cutoff at 390 eV and a search for lower electronic and magnetic states, and are extrapolated from a smearing of 0.1 eV to none. PBEsol, RPBE and optB86b-vdW gave single points on the coarse mesh, with spin only where r²SCAN has moments and with those structures stretched to each one's own lattice, and take r²SCAN's correction for the mesh.", "search": "The potential found 6 forms and tried 30 paths between them. r²SCAN then made 7 relaxations, screened the saddles that could matter by single points, and made 4 climbing-image elastic bands, from bent starts. No saddle's vibrations were calculated. The search allows one vacancy, within 5.6 Å of the guest, and at most one host atom on a wrong site, so it leaves out clusters of vacancies. This is diffusion through the perfect lattice, while in a real film grain boundaries are often much faster.", "definitions": "The migration barrier is the highest saddle of the lowest path found on which the guest can travel without end, over the defect's lowest form. The pair has to travel as a whole, so the vacancy must also get round the guest, or leave it and come back. A binding energy is positive where the two attract. The activation energies are the highest saddle over the lone guest on its site, with and without the cost of making the vacancy, and hold at low temperature while few guests are paired. But where a vacancy costs less than the binding energy, most guests on these sites are paired in equilibrium, so the one with equilibrium vacancies counts from the pair, and equals the migration barrier. Clusters aren't allowed for. A guest that prefers another sort of site has to pay that difference too. A removed host atom joins its own pure element (body-centred cubic Nb; α-rhombohedral B), so energies for different sites aren't for one equilibrium. A relaxation volume is by how much the defect would swell the crystal at a fixed shape (which the bulk modulus also assumes), and directions are on the conventional cell's three axes.", "known_errors": "Against measurements, the main method's activation energies with equilibrium vacancies, taken at a pure element's chemical potential or midway between the two and not at these records' narrower limits, were 51% off on average (2.25 eV, and at worst 101% too high, for Mo in MoSi₂) for 10 cases in TiC, ZrC, NbC, NiAl, MoSi₂, TiSi₂, CoSi₂ and TiN, and 9 were too high. That misses our mark for the values. The other functionals erred alike. The cell's size and the search's limits explain a part. The rest, which wasn't tested, is probably that real samples are off stoichiometry, and diffuse by clusters of defects or along boundaries. So diffusion in a real film may be many decades faster. The barrier wasn't checked apart from the other terms. In tests, a final mesh 1.6 times as dense moved 9 barriers by 0.01 eV on average (0.4% of their size, and 0.03 eV at most), and 21 vacancies' formation energies by 0.03 eV on average (1.4% of their size, and 0.13 eV at most). Cells of twice the size moved 14 barriers by 0.09 eV on average (3.0% of their size, and 0.39 eV at most), and 12 vacancies' formation energies by 0.07 eV on average (2.3% of their size, and 0.29 eV at most). VASP in our DFT code's place moved 7 barriers by 0.01 eV on average (0.3% of their size, and 0.02 eV at most), and 4 vacancies' formation energies by 0.01 eV on average (0.3% of their size, and 0.02 eV at most). The search can miss a lower path or form. Of 53 routes that a test searched again, twice as hard and with other potentials, 4 ended with a saddle or a resting form over 0.1 eV lower, and 2 with one that much higher, by up to 23% of the barrier. Binding energies are less sure in proportion. The denser mesh moved 7 of them by 0.03 eV on average (9% of their size, and 0.06 eV at most), and the larger cells moved 10 by 0.04 eV (10%, and 0.14 eV at most).", "host": {"name": "NbB₂", "structure": "AlB₂ type", "space_group": "P6/mmm (191)", "r²SCAN lattice constants, Å": [3.102, 3.102, 3.324], "r²SCAN bulk modulus, GPa": 297, "supercell": "192 sites, at least 12.41 Å from their images", "formation energy, eV per atom": {"r²SCAN": -0.75, "PBEsol": -0.79, "RPBE": -0.71, "optB86b-vdW": -0.74}, "r²SCAN mean Bader charges, e": {"Nb": 1.42, "B": -0.71}}, "values": {"migration barrier, eV": {"r²SCAN": 6.16, "PBEsol": 6.47, "RPBE": 6.03, "optB86b-vdW": 6.16}, "vacancy's formation energy, eV": {"against pure Nb": {"r²SCAN": 1.35, "PBEsol": 1.87, "RPBE": 1.36, "optB86b-vdW": 1.57}}, "binding energy of the lowest pair, eV": {"r²SCAN": 0.04, "PBEsol": 0.02, "RPBE": 0.02, "optB86b-vdW": 0.02}, "activation energy at a fixed concentration of vacancies, eV": {"r²SCAN": 6.13, "PBEsol": 6.45, "RPBE": 6.0, "optB86b-vdW": 6.13}, "r²SCAN binding energy of a pair 5.37 Å apart, eV": 0.04, "the path's highest hop that moves the guest": {"in which": "the guest moves 3.01 Å", "its top over the lowest pair, eV": {"r²SCAN": 4.6, "PBEsol": 4.73, "RPBE": 4.38, "optB86b-vdW": 4.55}}, "directions": "That barrier is for travel within the (0 0 1) plane or any equivalent. A vacancy that goes further than 5.6 Å from the guest wasn't tried, and might open more directions at that barrier.", "migration barrier in all three dimensions (an upper bound), eV": {"r²SCAN": 9.38, "PBEsol": 9.36, "RPBE": 8.85, "optB86b-vdW": 9.21}, "agreement": "r²SCAN, PBEsol, RPBE and optB86b-vdW put the migration barrier from 6.03 to 6.47 eV, a spread of 7% of r²SCAN's value."}, "rates": {"about": "Each is log₁₀ of a rate in s⁻¹, as ν exp(−E/kT) with that functional's energy. ν is 5.8 THz, the frequency in a sine-shaped well of the limiting hop's r²SCAN height, length and mass. That leaves out the entropy and the number of equivalent hops, which can add two or more decades, and an error of 0.1 eV is 0.75 decades at 400 °C.", "one pair's passages over the highest saddle": {"100 °C": {"r²SCAN": -70.5, "PBEsol": -74.6, "RPBE": -68.6, "optB86b-vdW": -70.4}, "400 °C": {"r²SCAN": -33.4, "PBEsol": -35.7, "RPBE": -32.4, "optB86b-vdW": -33.3}, "800 °C": {"r²SCAN": -16.2, "PBEsol": -17.6, "RPBE": -15.5, "optB86b-vdW": -16.2}}}, "the lowest form, in r²SCAN": {"form": "The guest is on a site of Nb, 0.0 Å from its centre. Empty site: Nb (5.4 Å from the guest).", "guest's nearest atoms' distances, Å": {"B": [2.47, 2.47, 2.47, 2.47, 2.47, 2.47, 2.47, 2.47, 2.48, 2.48, 2.48, 2.48], "Nb": [3.12, 3.12, 3.12, 3.12, 3.12, 3.12]}, "guest's Bader charge, e": 1.15, "guest's Bader volume, Å³": 9.4, "guest's moment, μB": 0.0, "relaxation volume, Å³": -0.2, "atoms around the guest (x y z from it, Å)": "B 1.56 -0.90 -1.70; B -1.56 -0.90 -1.70; B -1.56 0.91 1.69; B 1.56 -0.90 1.70; B 1.56 0.91 -1.69; B -1.56 0.91 -1.69; B 1.56 0.91 1.69; B -1.56 -0.90 1.70; B 0.00 1.81 -1.69; B 0.00 1.81 1.69; B 0.00 -1.82 -1.69; B 0.00 -1.82 1.69; Nb -3.12 0.00 0.00; Nb 3.12 0.00 0.00; Nb 1.55 -2.71 0.00; Nb -1.55 -2.71 0.00; Nb 1.56 2.70 0.00; Nb -1.56 2.70 0.00; Nb 0.00 -0.01 -3.36; Nb 0.00 -0.01 3.36"}, "the highest saddle, in r²SCAN": {"on a hop in which": "an atom of Nb moves 3.06 Å", "that atom's nearest atoms' distances, Å": {"B": [2.13, 2.13, 2.17, 2.18, 2.74, 2.75], "Nb": [2.66]}, "guest's nearest atoms' distances, Å": {"B": [2.46, 2.46, 2.46, 2.47, 2.48, 2.48, 2.48, 2.48, 2.5, 2.5, 2.51, 2.51], "Nb": [3.08, 3.09, 3.15, 3.15, 3.19]}, "guest's Bader charge, e": 1.18, "guest's Bader volume, Å³": 9.6, "guest's moment, μB": 0.0, "relaxation volume, Å³": 7.5, "atoms around the guest (x y z from it, Å)": "B -0.02 -1.77 1.71; B -0.02 -1.77 -1.71; B 1.54 -0.90 1.70; B 1.55 -0.90 -1.70; B 1.53 0.94 -1.71; B 1.53 0.95 1.71; B -1.59 -0.86 -1.70; B -1.59 -0.86 1.70; B -0.04 1.85 -1.69; B -0.04 1.85 1.69; B -1.60 0.95 -1.68; B -1.60 0.95 1.68; Nb 3.08 0.17 0.00; Nb -1.60 -2.65 0.00; Nb -3.15 0.05 0.00; Nb 1.50 2.77 0.00; Nb -1.60 2.76 0.00; Nb -0.05 0.06 -3.38; Nb -0.05 0.06 3.38"}, "path": {"about": "Energies here are r²SCAN's with the quicker settings, over form A, which is the lowest with the final ones. These hops can be repeated without end, and each round advances the guest by 1.55 Å along [1 0 0] on average.", "forms": {"A": {"energy, eV": 0.0, "form": "The guest is on a site of Nb, 0.0 Å from its centre. Empty site: Nb (5.4 Å from the guest)."}, "B": {"energy, eV": 0.44, "form": "The guest is on a site of Nb, 0.04 Å from its centre. Empty site: Nb (3.1 Å from the guest)."}}, "hops": [{"from": "A", "to": "B", "in which": "an atom of Nb moves 3.06 Å", "top, eV": 6.01}, {"from": "B", "to": "B", "in which": "the guest moves 3.01 Å", "top, eV": 4.56}, {"from": "B", "to": "A", "in which": "an atom of Nb moves 3.06 Å", "top, eV": 6.01}]}, "notes_on_the_results": {"doubts": ["In r²SCAN this ideal crystal would gain by forming vacancies at any chemical potentials, so a real one probably differs from it, and nothing is given for an equilibrium."]}, "run_times": ["r²SCAN relaxation of the perfect supercell, in our DFT code (192 atoms): 84 s on 16 vCPUs (AMD EPYC).", "r²SCAN single points at the full cutoff, on the fine mesh with a search for lower electronic states, and on the coarse mesh, in our DFT code, 2 runs (191 to 192 atoms): 730 to 821 s each on 16 vCPUs (AMD EPYC).", "single points in PBEsol, RPBE, optB86b-vdW, in our DFT code, 2 runs (191 to 192 atoms): 158 to 238 s each on 8 vCPUs (AMD EPYC).", "relaxations of a reference crystal or molecule in each functional, in our DFT code, 8 runs (1 to 36 atoms): 5 to 49 s each on 8 vCPUs (AMD EPYC, Intel Xeon 6975P-C).", "a search for forms and paths with the learned potential PET-OMat-S 1.0, which only proposes structures (191 atoms): 594 s on 8 vCPUs (Intel Xeon).", "a stretch of the search for the lowest path, which is many r²SCAN relaxations and elastic bands, in our DFT code (191 atoms): 148 s on one H100.", "r²SCAN single points at the full cutoff, on the fine mesh with a search for lower electronic states, and on the coarse mesh, in our DFT code, 5 runs (191 to 192 atoms): 31 to 55 s each on one H100.", "single points in PBEsol, RPBE, optB86b-vdW, in our DFT code, 2 runs (191 to 192 atoms): 15 to 41 s each on one H100.", "a search for single sites' forms with the learned potential PET-OMat-S 1.0, which only proposes structures, 2 runs (191 to 192 atoms): 57 to 722 s each on 4 vCPUs (AMD EPYC, Intel Xeon).", "r²SCAN relaxations of one site, in our DFT code, 2 runs (191 to 192 atoms): 99 to 144 s each on 8 vCPUs (AMD EPYC, AMD EPYC 9755)."]}